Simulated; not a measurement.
{"formula": "BePtF6", "space_group": "R-3", "property": "relaxed structure and formation energy", "method": {"name": "r²SCAN", "program": "our DFT code", "known_error": "On oxides and halides in our tests, it missed measured formation enthalpies by 0.07 eV per atom and volumes by 1% on average. Its competing phases and elements may have used any of our builds. Put on one zero, their energies agreed within 0.13 meV per atom in nine of ten, but about one magnetic run in fifty ended in another state."}, "notes": ["A learned potential took the relaxation's first steps, and DFT finished it. No distortion of lower symmetry was looked for, except any that an order of spins or orbitals brings, so the crystal may be unstable against one.", "The values with spin–orbit coupling rest on a further run, with no atom moved. All the others leave it out. In our tests on six compounds, our DFT code and VASP differed by 0.01 eV per atom on average in the coupling's effect on the formation energy.", "The hull is built from a list of measured and predicted phases of these elements, in the same method. Most of those were relaxed by a learned potential and then loosely by DFT, which in a few left the potential's cell as it was.", "In our tests the cohesive energies of 22 transition metals missed by 0.4 eV per atom on average, and a compound carries its elements' errors in proportion.", "The formation energy is relative to hcp Be, fcc Pt and F₂ molecules.", "Our list of phases has no other structure of this formula, so none was compared.", "In our tests on compounds of Rh, Ir, Pd, Pt or Au with oxygen or a halogen, the gap in r²SCAN was typically 30 to 50% narrower than HSE06's, which may itself be too wide."], "structure": {"cell": {"a": 4.715, "c": 12.692}, "sites": [["Be", "3a", 0, 0, 0], ["Pt", "3b", 0, 0, 0.5], ["F", "18f", 0.0154, 0.3118, 0.0785]], "relaxed_in": "r²SCAN", "before_relaxation": {"source": "a guess, made by putting other elements into another crystal's structure, and relaxing or resizing it with learned potentials", "space_group": "R-3", "cell": {"a": 4.703, "c": 12.603}, "sites": [["Be", "3a", 0, 0, 0], ["Pt", "3b", 0, 0, 0.5], ["F", "18f", 0.0109, 0.3105, 0.0784]]}}, "values": {"formation_energy_eV_per_atom": -2.162, "energy_above_hull_meV_per_atom": 52, "cohesive_energy_eV_per_atom": 4.01, "band_gap_eV": 2.8, "gap_is_direct": false, "least_direct_gap_eV": 2.82, "density_g_per_cm3": 6.48, "volume_Å3_per_atom": 10.18, "magnetic_order": "none", "formation_energy_with_spin_orbit_eV_per_atom": -2.182, "band_gap_with_spin_orbit_eV": 2.76, "least_direct_gap_with_spin_orbit_eV": 2.78, "dimensions_of_bonding": 3, "is_polar": false, "nearest_neighbours_Å": {"Be–F": 1.75, "Pt–F": 1.95}, "neighbours": {"Be": "6 F at 1.75 Å [BeF₆ octahedron]", "Pt": "6 F at 1.95 Å [PtF₆ octahedron]", "F": "1 Be at 1.75 Å and 1 Pt at 1.95 Å"}, "shortest_distances_of_other_pairs_Å": {"Be–Pt": 3.45}, "lowest_mixture_of_other_formulas": [{"formula": "PtF4", "space_group": "Fdd2", "share_of_atoms": 0.625, "formation_energy_eV_per_atom": -1.44, "structure_is_from": "the Materials Project"}, {"formula": "BeF2", "space_group": "P3_121", "share_of_atoms": 0.375, "formation_energy_eV_per_atom": -3.503, "structure_is_from": "the Materials Project"}], "energy_above_that_mixture_meV_per_atom": 52}, "notes_on_the_results": {"notes": ["Through its 6 F, Be shares corners with 6 Pt. Through its 6 F, Pt shares corners with 6 Be.", "The relaxed crystal is itself among the listed phases, one built by analogy with a form of ZnPtF₆.", "No moments survive from a start with parallel spins.", "The band gap is indirect, from the zone-boundary point k = (0, 0.5, 1) to a point near k = (0.11, 0.26, 0.96). The least direct gap lies at the zone-boundary point k = (0, 0.5, 1). Here k is in the reciprocal axes of the conventional cell."]}, "run_times": {"relaxation_and_ground_state": ["The learned potential PET-MAD, first guess at the structure, which DFT may not use (8 atoms): 14 s on 4 vCPUs (Intel Xeon).", "Our DFT code, r²SCAN single point, 3 runs (8 atoms): from 3 s (81 k-points) to 6 s (448 k-points) on 4 vCPUs (Intel Xeon), summing to 13 s.", "Our DFT code, r²SCAN relaxation (8 atoms, 5×5×5 k-mesh, 6 steps): 6 s on 4 vCPUs (Intel Xeon).", "Our DFT code, r²SCAN single point with band energies, 3 runs (8 atoms, 5×5×5 k-mesh): from 4 s (bands at 38 k-points) to 7 s (bands at 146 k-points) on 4 vCPUs (Intel Xeon), summing to 16 s.", "Our DFT code, r²SCAN+SOC single point with band energies (8 atoms, 81 k-points, bands at 10 k-points): 5 s on 4 vCPUs (Intel Xeon).", "Together these used 3.6 vCPU-minutes."]}}